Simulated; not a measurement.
{"formula": "BaSc2P2", "space_group": "P-3m1", "property": "magnetic ordering temperature, exchange couplings and magnons", "method": {"name": "r²SCAN linear response, with a classical Monte Carlo", "program": "The DFT code and UppASD 6.0.2"}, "notes": ["The spins are turned slightly, with all the electrons free to relax, and the energy is mapped on E = −Σ J e·e over pairs of unit vectors, so a positive J favours parallel spins.", "The model leaves out anisotropy, which can hold a collinear order against a small gain.", "The Curie–Weiss temperature is much rougher than an ordering temperature, and can have the wrong sign where couplings compete.", "A coupling's neighbours are the number of such pairs that an atom of its first site has, on average."], "caution": "Some of these results are doubtful; see the notes after them.", "structure": {"cell": {"a": 4.348, "c": 7.862}, "sites": [["Ba", "1a", 0, 0, 0], ["Sc", "2d", "1/3", "2/3", 0.3752], ["P", "2d", "1/3", "2/3", 0.721]], "relaxed_in": "r²SCAN+rVV10", "starting_structure": "a calculated one from the Open Quantum Materials Database"}, "values": {"neel_temperature_K": null, "mean_field_temperature_K": null, "curie_weiss_temperature_K": 136, "model_keeps_the_order": false, "magnon_bandwidth_meV": null, "mean_spins_with_what_they_induce_μB": {"Sc": 0.4}, "chief_couplings": [{"pair": "Sc–Sc", "distance_Å": 3.19, "neighbours": 2, "spins": "parallel", "J_meV": 21.2}, {"pair": "Sc–Sc", "distance_Å": 3.19, "neighbours": 1, "spins": "opposed", "J_meV": 4.4}, {"pair": "Sc–Sc", "distance_Å": 4.35, "neighbours": 4, "spins": "opposed", "J_meV": -0.25}, {"pair": "Sc–Sc", "distance_Å": 4.35, "neighbours": 2, "spins": "parallel", "J_meV": 0.09}, {"pair": "Sc–Sc", "distance_Å": 5.39, "neighbours": 2, "spins": "opposed", "J_meV": -1.7}, {"pair": "Sc–Sc", "distance_Å": 5.39, "neighbours": 1, "spins": "opposed", "J_meV": -0.6}, {"pair": "Sc–Sc", "distance_Å": 6.92, "neighbours": 6, "spins": "33% opposed", "J_meV": -1.4}, {"pair": "Sc–Sc", "distance_Å": 7.53, "neighbours": 6, "spins": "67% opposed", "J_meV": 0.4}, {"pair": "Sc–Sc", "distance_Å": 8.98, "neighbours": 4, "spins": "opposed", "J_meV": -0.3}, {"pair": "Sc–Sc", "distance_Å": 8.98, "neighbours": 8, "spins": "half opposed", "J_meV": -0.14}]}, "ground_state": {"method": "r²SCAN+rVV10", "program": "dft", "energy_above_hull_meV_per_atom": 97, "magnetic_order": "antiferromagnetic"}, "notes_on_the_results": {"notes": ["The state that began with all its spins parallel has moments of quite other sizes, and lies 11 meV per spin above this order in r²SCAN+rVV10, which is far more than in the model. So its spins don't follow the model, and none of these values can be relied on.", "No d or f shell in it has a moment of over 0.25 μB, so the model takes the atoms with the largest moments for its spins. Such moments needn't act as rigid spins, so its temperatures may be far off.", "In this calculation it is a metal.", "All of one atom's couplings add up to: Sc +43.7 meV. In such a sum each counts as positive where it favours this order. The model fades them out between 12 and 24 Å, and each sum is of the faded ones, though the chief couplings are given whole. Pairs that the crystal's symmetry relates have different couplings in this order, which no Heisenberg model on a rigid lattice would give. One cause may be that the order strains the cell, so that the pairs' lengths differ from those listed by up to 0.19 Å. The couplings are therefore averaged, and then add up to: Sc +18.0 meV. In the model, parallel spins lie 8.5 meV per spin below this order, with the structure held.", "Cooled in UppASD, the model ends in another collinear order, 9.9 meV per spin below this order. That gain is 52.4% of the cooled state's energy. In that state the Sc–Sc pairs at 3.19 Å that are opposed in this order have a mean cosine of +1.00, and the Sc–Sc pairs at 5.39 Å that are opposed in this order have a mean cosine of +1.00. That is for the averaged couplings. With those that were calculated, a small turn lowers this order's energy.", "In a classical Monte Carlo (UppASD) the cooled state orders at 40 K, against 146 K in mean field. Since that state isn't the collinear order that was calculated, neither of its temperatures is given as a value. Couplings from small turns may not hold so far from the calculated order, so they suggest only that turning some spins would lower it. Moments this small change their size as they turn, which the model leaves out, so the temperatures may be wrong by a factor of two or more.", "The response is on a k-mesh of 360 points, with a smearing of 0.1 eV.", "A metal's distant couplings converge slowly. In our test on 142 metals of up to 16 atoms, by the force theorem, a k-mesh 1.5 times as fine, with the couplings faded out by 36 Å, changed the mean-field temperature by a median 1%. It changed those stiffnesses and magnon speeds that we would give as values by a median 3%, and one in ten by over 14%, and it reversed the order's stability against small turns in 9 of the metals.", "The remaining notes are on the crystal's structure and ground state.", "DFT often gives a metal weak moments that the real one lacks, so this one's may not be real.", "In its magnetic order, a distortion strains the crystal by up to 1.5% and shifts atoms by up to 0.06 Å, which is averaged out in the structure that is given."]}, "run_times": {"this_property": ["r²SCAN single point (10 atoms, 60 k-points, spin-polarised, light settings): 9 s on 4 vCPUs (AMD EPYC).", "r²SCAN single point with exchange couplings (10 atoms, 360 k-points, spin-polarised): 10 min on 16 vCPUs (Intel Xeon).", "UppASD, classical Heisenberg Monte Carlo temperature scan with the model's ground state (4 spins and 1,760 couplings per cell, supercells of some thousands of spins): 8.0 min on 2 vCPUs (AMD EPYC).", "Together these used 3.0 vCPU-hours."]}}